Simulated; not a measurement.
{"material": "Fm-3m Fe₃Al(100) on Fm-3m LaTe(100)", "family": "joints between two conductors", "design": {"substrate": "LaTe", "film": "Fe3Al", "fit": 1}, "method": "One abrupt interface between two stoichiometric slabs in vacuum, at 0 K, with the film strained to the substrate. Indices are on the axes of each space group's standard setting. Each crystal was relaxed beforehand in r²SCAN+rVV10 in VASP. The learned potential PET-MAD ranked its faces and endings, and with D3 chose the arrangement, and but for magnetic metals and some other magnets set the film's thinning and inner displacements and each slab's far face, which DFT holds as they are. r²SCAN+rVV10 in our DFT code (PAW, 480 eV, dipole correction) relaxed up to 6 Å on each side of the interface, and the same atoms of each slab alone, for up to three pairs of endings. The values are those of the pair with the highest work of separation less the cost of its two cuts, which is the potential's less what the bare slabs gain in DFT.", "check_against_measurements": {"summary": "The works were compared with published values for 30 pairs. The 6 pairs of solid elements, whose values rest on estimated surface energies, were 0.27 J/m² off (root mean square), but the 24 of a metal on a carbide, nitride or boride, mostly measured as liquid drops and then raised by 28% (the median by which the solid metals' calculated surface energies exceed their liquids' measured surface tensions), were 1.3 J/m² too high on average, and their differences hardly beat predicting none (1.15 against 1.26 J/m²). The work functions of 41 faces, nearly all of elements, were 0.31 eV off, and 0.11 eV too low on average. Works between other compounds, and the distance, are unchecked. About a fifth of the library was added after this comparison: most of its magnets, ordered alloys and semimetals, every crystal of over 24 atoms, and those with Pr, Nd or a noble gas.", "properties": {"work of separation": {"bar": "missed, with an error in a change of 1.18 J/m², against a bar of 0.45 and 1.44 for predicting no change", "least_change_taken_as_resolved": "1.45 J/m²"}, "contact potential": {"bar": "missed, with an error in a change of 0.41 eV, against a bar of 0.30 and 0.82 for predicting no change", "least_change_taken_as_resolved": "0.45 eV"}}}, "warnings": ["r²SCAN often makes a magnetic metal's moments too large, as it may Fe₃Al's.", "Nothing tests how far the two crystals would react in time, or whether this interface could be grown. Other faces, endings or oxygen contents can give very different values."], "substrate": {"formula": "LaTe", "space_group": "Fm-3m", "lattice_lengths_A": [6.466, 6.466, 6.466], "face": "(100)", "cells_in_the_ending": 1, "outer_planes_before_relaxing": "LaTe, LaTe at 3.2 Å", "on_the_relaxed_bare_face": "each element's outermost atom lies at a depth of 0.0 Å for Te and 0.5 Å for La", "bare_work_function_eV": 2.85}, "film": {"formula": "Fe3Al", "space_group": "Fm-3m", "lattice_lengths_A": [5.755, 5.755, 5.755], "face": "(100)", "cells_in_the_ending": 1, "outer_planes_before_relaxing": "Fe₂, FeAl at 1.4 Å, Fe₂ at 2.9 Å", "on_the_relaxed_bare_face": "each element's outermost atom lies at a depth of 0.0 Å for Fe and 1.5 Å for Al", "note": "The lattice lengths are the unstrained crystal's, and the bare levels the strained film's.", "bare_work_function_eV": 4.05}, "fit": "5 cells of Fe₃Al(100) on 4 of LaTe(100), with [031] along [011], in 83.6 Å² and 112 atoms; the film is strained by +0.5% and +0.5% in the plane and −0.6% along its normal", "values": {"work_of_separation_J_per_m2": 1.86, "shortest_distance_across_A": 2.64, "contact_potential_eV": 1.21}, "standard_errors": {}, "definitions": {"work_of_separation_J_per_m2": "The energy to part the interface into two relaxed slabs, with the film still strained.", "shortest_distance_across_A": "The shortest distance between an atom of the substrate and one of the film.", "contact_potential_eV": "The film's work function less the substrate's, on the bare faces that join."}, "search": ["the learned potential PET-MAD, with D3's dispersion, relaxed 32 placings of 2 pairs of endings, and has a work of separation of 2.32 J/m² for this one", "LaTe ends, before relaxing and in one cell of its face, in LaTe, LaTe at 3.2 Å", "Fe₃Al ends, before relaxing and in one cell of its face, in Fe₂, FeAl at 1.4 Å, Fe₂ at 2.9 Å", "the potential has no spin, and was given Cr in place of Fe", "in the search, magnetic Fe₃Al kept its bulk's structure throughout"], "other_endings": ["in the same DFT with Fe₃Al ending in FeAl, Fe₂ at 1.4 Å, FeAl at 2.9 Å, which ranks 0.58 J/m² behind: contact potential +0.97 eV and work of separation 1.20 J/m², with a bare work function of 3.82 eV for Fe₃Al and Fe–La nearest across (its joined cell's furthest atom, of La, moved 0.37 Å)"], "bonding": "shortest distance across 2.64 Å (Fe–La, the film's atom first); contacts within 1.17 times their covalent radii and 0.7 Å of both atoms' shortest: Fe–La 13.2 per nm² at 2.64–3.65 Å, Fe–Te 9.6 per nm² at 2.75–2.77 Å, Al–La 1.2 per nm² at 3.51 Å", "magnetism": ["bulk Fe₃Al is ferromagnetic, with 2.6 µB on Fe and 7.3 µB for each formula unit, which came lowest from 10 collinear starts in VASP's r²SCAN before it was relaxed, by 131 meV for each magnetic atom; longer and non-collinear orders weren't tried, and the real crystal's may differ", "in our DFT code's spheres, which differ from VASP's, its magnetic atoms nearest the interface have 2.5 to 2.8 µB on Fe, against 3.1 µB on Fe at the bare face; inside the slab they have 2.6 µB on Fe", "with spins started as in the bulk, the joined cell has 149.6 µB, and its parts 155.0"], "moments_of_the_structures_atoms_bohr_magnetons": [-0.0, 0.0, -0.0, -0.0, -0.0, 0.0, -0.1, 0.01, -0.0, 0.0, -0.0, -0.0, -0.0, -0.01, -0.22, 0.01, -0.0, 0.0, -0.0, -0.0, -0.0, -0.01, -0.23, 0.01, -0.0, 0.0, -0.0, -0.0, -0.0, 0.0, -0.1, 0.01, 3.01, -0.1, 2.53, 2.53, 2.61, -0.11, 2.6, 2.64, 2.63, -0.11, 2.64, 2.73, 2.66, -0.11, 2.48, 2.8, 3.01, -0.11, 2.53, 2.53, 2.62, -0.11, 2.63, 2.63, 2.64, -0.1, 2.54, 2.54, 2.85, -0.11, 2.83, 2.83, 3.01, -0.1, 2.53, 2.53, 2.61, -0.11, 2.64, 2.64, 2.57, -0.11, 2.64, 2.64, 2.66, -0.12, 2.8, 2.8, 3.01, -0.1, 2.53, 2.53, 2.61, -0.11, 2.63, 2.6, 2.63, -0.11, 2.73, 2.54, 2.66, -0.11, 2.84, 2.48, 3.01, -0.1, 2.53, 2.53, 2.61, -0.11, 2.64, 2.63, 2.63, -0.11, 2.54, 2.64, 2.66, -0.11, 2.8, 2.84], "structure": {"cell_A": [[9.145, 0.0, 0.0], [0.0, 9.145, 0.0], [0.0, 0.0, 35.84]], "symbols": "La Te La Te La Te La Te La Te La Te La Te La Te La Te La Te La Te La Te La Te La Te La Te La Te Fe Al Fe Fe Fe Al Fe Fe Fe Al Fe Fe Fe Al Fe Fe Fe Al Fe Fe Fe Al Fe Fe Fe Al Fe Fe Fe Al Fe Fe Fe Al Fe Fe Fe Al Fe Fe Fe Al Fe Fe Fe Al Fe Fe Fe Al Fe Fe Fe Al Fe Fe Fe Al Fe Fe Fe Al Fe Fe Fe Al Fe Fe Fe Al Fe Fe Fe Al Fe Fe Fe Al Fe Fe", "substrate_atoms": 32, "positions_from_the_learned_potential_A": [[2.3, 2.28, 7.23], [0.02, 9.14, 6.81], [0.01, 9.14, 10.15], [2.29, 2.28, 10.3], [2.37, 2.31, 13.46], [0.03, 0.07, 13.47], [0.04, 0.07, 16.77], [2.33, 2.35, 16.67], [2.3, 6.85, 7.23], [0.02, 4.56, 6.81], [0.01, 4.57, 10.15], [2.29, 6.85, 10.3], [2.29, 6.91, 13.47], [0.05, 4.57, 13.39], [0.04, 4.63, 16.65], [2.33, 6.92, 16.68], [6.87, 2.28, 7.23], [4.59, 9.14, 6.81], [4.58, 9.14, 10.15], [6.87, 2.28, 10.3], [6.85, 2.33, 13.47], [4.62, 0.0, 13.37], [4.61, 0.06, 16.61], [6.89, 2.35, 16.67], [6.87, 6.85, 7.23], [4.59, 4.56, 6.81], [4.58, 4.57, 10.15], [6.87, 6.85, 10.3], [6.94, 6.89, 13.47], [4.6, 4.64, 13.47], [4.62, 4.64, 16.77], [6.91, 6.93, 16.67], [8.28, 1.9, 29.03], [7.36, 8.3, 29.03], [6.45, 0.98, 27.6], [0.05, 0.07, 27.6], [7.36, 8.3, 26.16], [8.28, 1.9, 26.16], [0.05, 0.07, 24.73], [6.45, 0.98, 24.73], [8.28, 1.9, 23.3], [7.36, 8.3, 23.3], [6.45, 0.98, 21.87], [0.05, 0.07, 21.87], [7.36, 8.3, 20.44], [8.28, 1.9, 20.44], [0.05, 0.07, 19.01], [6.45, 0.98, 19.01], [0.96, 7.38, 29.03], [0.05, 4.64, 29.03], [8.28, 6.47, 27.6], [1.88, 5.55, 27.6], [0.05, 4.64, 26.16], [0.96, 7.38, 26.16], [1.88, 5.55, 24.73], [8.28, 6.47, 24.73], [0.96, 7.38, 23.3], [0.05, 4.64, 23.3], [8.28, 6.47, 21.87], [1.88, 5.55, 21.87], [0.05, 4.64, 20.44], [0.96, 7.38, 20.44], [1.88, 5.55, 19.01], [8.28, 6.47, 19.01], [4.62, 0.07, 29.03], [3.71, 6.47, 29.03], [2.79, 8.3, 27.6], [5.54, 7.38, 27.6], [3.71, 6.47, 26.16], [4.62, 0.07, 26.16], [5.54, 7.38, 24.73], [2.79, 8.3, 24.73], [4.62, 0.07, 23.3], [3.71, 6.47, 23.3], [2.79, 8.3, 21.87], [5.54, 7.38, 21.87], [3.71, 6.47, 20.44], [4.62, 0.07, 20.44], [5.54, 7.38, 19.01], [2.79, 8.3, 19.01], [6.45, 5.55, 29.03], [5.54, 2.81, 29.03], [4.62, 4.64, 27.6], [7.36, 3.73, 27.6], [5.54, 2.81, 26.16], [6.45, 5.55, 26.16], [7.36, 3.73, 24.73], [4.62, 4.64, 24.73], [6.45, 5.55, 23.3], [5.54, 2.81, 23.3], [4.62, 4.64, 21.87], [7.36, 3.73, 21.87], [5.54, 2.81, 20.44], [6.45, 5.55, 20.44], [7.36, 3.73, 19.01], [4.62, 4.64, 19.01], [2.79, 3.73, 29.03], [1.88, 0.98, 29.03], [0.96, 2.81, 27.6], [3.71, 1.9, 27.6], [1.88, 0.98, 26.16], [2.79, 3.73, 26.16], [3.71, 1.9, 24.73], [0.96, 2.81, 24.73], [2.79, 3.73, 23.3], [1.88, 0.98, 23.3], [0.96, 2.81, 21.87], [3.71, 1.9, 21.87], [1.88, 0.98, 20.44], [2.79, 3.73, 20.44], [3.71, 1.9, 19.01], [0.96, 2.81, 19.01]], "relaxed_positions_A": [[2.3, 2.28, 7.23], [0.02, 9.14, 6.81], [0.01, 9.14, 10.15], [2.29, 2.28, 10.3], [2.29, 2.28, 13.44], [0.01, -0.01, 13.47], [0.01, -0.01, 16.8], [2.3, 2.27, 16.68], [2.3, 6.85, 7.23], [0.02, 4.56, 6.81], [0.01, 4.57, 10.15], [2.29, 6.85, 10.3], [2.29, 6.85, 13.44], [0.01, 4.57, 13.48], [0.01, 4.56, 16.85], [2.29, 6.85, 16.68], [6.87, 2.28, 7.23], [4.59, 9.14, 6.81], [4.58, 9.14, 10.15], [6.87, 2.28, 10.3], [6.87, 2.28, 13.44], [4.58, -0.01, 13.5], [4.58, -0.01, 16.88], [6.86, 2.27, 16.68], [6.87, 6.85, 7.23], [4.59, 4.56, 6.81], [4.58, 4.57, 10.15], [6.87, 6.85, 10.3], [6.87, 6.85, 13.44], [4.58, 4.56, 13.48], [4.58, 4.56, 16.8], [6.86, 6.85, 16.68], [8.23, 1.82, 29.26], [7.32, 8.22, 29.26], [6.4, 0.9, 27.83], [0.0, -0.01, 27.83], [7.32, 8.22, 26.4], [8.23, 1.82, 26.4], [0.0, -0.01, 24.97], [6.4, 0.9, 24.97], [8.22, 1.81, 23.53], [7.32, 8.21, 23.52], [6.38, 0.86, 22.07], [0.0, -0.01, 22.03], [7.23, 8.16, 20.71], [8.22, 1.96, 20.7], [-0.0, -0.01, 19.44], [6.72, 0.92, 19.1], [0.92, 7.31, 29.26], [0.0, 4.56, 29.26], [8.23, 6.39, 27.83], [1.83, 5.48, 27.83], [0.0, 4.56, 26.4], [0.92, 7.31, 26.4], [1.83, 5.48, 24.97], [8.23, 6.39, 24.97], [0.93, 7.31, 23.52], [0.0, 4.56, 23.54], [8.27, 6.38, 22.11], [1.83, 5.44, 22.11], [0.0, 4.56, 20.5], [0.93, 7.17, 20.69], [2.11, 5.51, 19.08], [8.19, 6.66, 19.08], [4.58, -0.01, 29.26], [3.66, 6.39, 29.26], [2.75, 8.22, 27.83], [5.49, 7.31, 27.83], [3.66, 6.39, 26.4], [4.58, -0.01, 26.4], [5.49, 7.31, 24.97], [2.75, 8.22, 24.97], [4.58, -0.01, 23.54], [3.65, 6.39, 23.52], [2.77, 8.27, 22.07], [5.44, 7.33, 22.07], [3.61, 6.48, 20.7], [4.58, -0.01, 20.38], [5.52, 7.0, 19.1], [2.44, 8.2, 19.1], [6.4, 5.48, 29.26], [5.49, 2.73, 29.26], [4.58, 4.56, 27.83], [7.32, 3.65, 27.83], [5.49, 2.73, 26.4], [6.4, 5.48, 26.4], [7.32, 3.65, 24.97], [4.58, 4.56, 24.97], [6.4, 5.49, 23.53], [5.5, 2.73, 23.52], [4.57, 4.56, 22.03], [7.33, 3.69, 22.12], [5.55, 2.65, 20.71], [6.53, 5.49, 20.69], [7.06, 3.61, 19.07], [4.57, 4.56, 19.44], [2.75, 3.65, 29.26], [1.83, 0.9, 29.26], [0.92, 2.73, 27.83], [3.66, 1.82, 27.83], [1.83, 0.9, 26.4], [2.75, 3.65, 26.4], [3.66, 1.82, 24.97], [0.92, 2.73, 24.97], [2.75, 3.64, 23.52], [1.83, 0.91, 23.52], [0.88, 2.74, 22.12], [3.71, 1.79, 22.07], [1.92, 0.96, 20.71], [2.6, 3.63, 20.69], [3.65, 2.14, 19.1], [0.95, 2.45, 19.07]], "largest_force_eV_per_A": 0.039}, "run_times": ["structure search with the learned potential PET-MAD and D3 (112 atoms): 142 s on 16 vCPUs (AMD EPYC).", "r²SCAN+rVV10 relaxation of a slab in our DFT code, 6 runs (32 to 112 atoms): 21 to 3,035 s each on 16 vCPUs (AMD EPYC, Intel Xeon).", "r²SCAN+rVV10 single point of a slab in our DFT code, 2 runs (112 atoms): 423 to 460 s each on 60 vCPUs (Intel Xeon).", "r²SCAN+rVV10 single point of a slab in our DFT code, 3 runs (32 to 80 atoms): 19 to 218 s each on 16 vCPUs (AMD EPYC)."]}